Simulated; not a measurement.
{"formula": "CaSi2", "space_group": "P6_3mc", "property": "Bader charges", "method": {"name": "r²SCAN, with Bader's analysis of the density", "program": "our DFT code", "known_error": "In our tests on over 100 crystals, our DFT code's and VASP's mean charges of an element differed by 0.01 e in the median, and by about 0.3 e at most, in perchlorates, where our DFT code's match a calculation with all the electrons."}, "notes": ["Sites are numbered by element in the order of the structure's list, and are given only where an element's atoms differ by 0.05 e or more.", "A Bader charge is not an oxidation state: in a salt it's usually smaller, and in an alloy it also counts how the atoms share the space.", "Our own script averages the atoms' charges, and gives any maximum of the density on a bond between two like atoms of a non-metal or metalloid to those atoms.", "Electrons between the atoms, as in an electride, count as an atom's unless the density has a maximum there."], "values": {"mean_charges_e": {"Ca": 1.36, "Si": -0.68}, "charges_of_unlike_sites_e": {"Si1": -0.57, "Si2": -0.79}, "mean_basin_volumes_Å3": {"Ca": 14.6, "Si": 25.6}}, "structure": {"cell": {"a": 3.861, "c": 10.206}, "sites": [["Ca", "2b", "1/3", "2/3", 0], ["Si", "2a", 0, 0, 0.215], ["Si", "2b", "1/3", "2/3", 0.3037]], "relaxed_in": "r²SCAN", "starting_structure": "a calculated one from the Alexandria database"}, "ground_state": {"method": "r²SCAN", "program": "our DFT code", "energy_above_hull_meV_per_atom": 0, "magnetic_order": "none"}, "run_times": {"this_property": ["Our DFT code, r²SCAN single point with Bader charges (6 atoms, 845 k-points): 17 s on 4 vCPUs (Intel Xeon)."]}}